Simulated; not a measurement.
{"property": "hyperfine couplings of a paramagnetic defect, as ESR and ENDOR would see them", "host": "diamond", "formula": "C", "defect": "Hg on a site of C", "symbol": "Hg_C", "charge": 0, "spin_S": "1", "method": "Every coupling is calculated by DFT, and not measured, in the plane-wave PAW program VASP 6.6.1 (a patched build), with the tensors as in Szász, Hornos, Marsman and Gali (Phys. Rev. B 88, 075202). Each is under its method's name: the screened hybrid HSE06; DD-PBE0, an unscreened hybrid with a share of 1/ε∞ = 0.173 of exact exchange (with ε∞ from r²SCAN in our DFT code); the meta-GGA r²SCAN; or the GGA PBEsol. With less exact exchange a trapped carrier tends to spread further. The cell has 216 sites, on r²SCAN's lattice from our DFT code, with the Γ point alone, a cutoff of 400 eV and the PAW files C and Hg. The starting structure and the spin came from an earlier search over sites, shapes and spins, in r²SCAN and HSE06 in our DFT code. HSE06 relaxed it at that spin, aiming at forces under 0.05 eV/Å. Each method was then made self-consistent at that one structure and spin, from HSE06's orbitals. The contact term includes VASP's perturbative term for the core's polarisation at C, which VASP finds with a GGA's potential in every method. It leaves out the frozen core's polarisation at Hg. No zero-field splitting is given, since this method can't give one for spins on heavier atoms or on separate anions. The calculation is scalar-relativistic, with no spin–orbit coupling, and so has no g shift and no orbital term. It has no vibrations either. Nuclear spins, moments and abundances are from EasySpin's table, after Stone (IAEA INDC(NDS)-0658 and 0650).", "lab_check": "For nuclei other than transition-metal guests' own, the method passed its check against 73 measured couplings of 45 centres: HSE06's median error in a coupling's size was 7%, with 65 within 30%. DD-PBE0's was 7%, r²SCAN's 10% and PBEsol's 19%. HSE06's median error in 16 measured quadrupole couplings' sizes was 8%, and 58 of 71 centres had the point group of their source's model. Signs weren't checked, and many of the measured values were read from abstracts or from others' tables. Another 8 measured centres have no finished calculation.", "known_error": "In tests in HSE06 on a few centres, the largest coupling of the atom with the most spin changed by up to 7% in a cell twice as large (5 centres, in SiC, AlN, Si₃N₄ and HfO₂), by up to 3% with a higher cutoff and finer grids (9 centres), and by under 1% when relaxed further (10). In the first two of those tests, weaker couplings changed by up to 11% and 6%. All of those were at the Γ point. For five more centres in smaller cells of InGaZnO₄, In₂O₃ and ZnO, three of them at a mean-value point, the higher cutoff and finer grids changed none by over 4%. In narrower gaps the spin reaches further, and the errors are larger: for Se⁺ in Si, in PBEsol, 512 sites on a mesh changed the nearest Si's coupling by about 20%, and a weaker one by over a factor of two. Each PAW file was tested on a few small radicals or free ions, against all-electron X2C in PySCF in the same functional, with the coupling's operator by our own code. Each isotope below has VASP's error in a for the worst test with s-like spin, and for the worst with pure p or d spin, whose a comes from polarisation alone, where there was such a test. Those errors are percentages of the all-electron HSE06 value, and a positive one lies on the side away from zero. With p or d spin, much of r²SCAN's and PBEsol's difference from HSE06 in a is this error in the core's treatment, so b and the atoms' spins compare the functionals more fairly. The field gradients weren't tested in that way. Quadrupole couplings of B, Zn, Ga, Ge and In may be somewhat off. Searching 47 defects again, with three times the random moves, found a state that was over 0.1 eV lower at 5 of their 154 stable charges (3%), all in oxides.", "definitions": "Couplings are for H = S·A·I, with the state's whole spin S, and include the sign of the isotope's magnetic moment. The isotropic part a is the contact term. The axial part b is half of the dipolar principal value of largest size, so an axial tensor has a + 2b along its axis and a − b across it. At g = 2, 28.0 MHz splits a line by 1 mT. Vzz is the electric field gradient's principal value of largest size, and η is |Vxx − Vyy|/|Vzz|. In the methods other than HSE06, b and Vzz are from the principal values whose axes lie nearest to HSE06's. An atom's spin is the net spin, in electrons, of all the space that is nearer to it than to any other atom, so a vacancy's is shared among its neighbours. The parts by angular momentum are those within its PAW sphere, which misses much of a diffuse orbital and can take in some of a neighbour's. Places are in Å from the defect's middle. They and the axes are in the Cartesian frame of the primitive cell below. A small v is a vacancy.", "notes": ["Another state, with Sz = 0, was relaxed too, and in HSE06 lies 0.04 eV above this one. That one has opposed spins, and so is a mixture of spin states, whose own energies usually lie further apart.", "The a of Hg is rough here, as it leaves out the core's polarisation. VASP's term for that is 36% of it in PBEsol."], "structure_in_HSE06": {"in_words": "One Hg lies on a 4-fold site of C, with 4 C at 1.91 to 1.96 Å.", "atoms_as_element_x_y_z_spin": ["Hg 0.00 0.00 0.00 0.28", "C -1.02 -1.14 1.14 0.13", "C -1.02 1.14 -1.14 0.14", "C 1.18 1.11 1.10 0.43", "C 1.18 -1.10 -1.11 0.43"]}, "spin_on_all_atoms_by_element": {"HSE06": {"C": 1.72, "Hg": 0.28}, "DD-PBE0": {"C": 1.71, "Hg": 0.29}, "r²SCAN": {"C": 1.73, "Hg": 0.27}, "PBEsol": {"C": 1.71, "Hg": 0.29}}, "isotopes": {"¹⁹⁹Hg": {"I": "1/2", "γ/2π_MHz/T": 7.712, "natural_abundance_percent": 16.87, "tests_on_radicals": {"with s-like spin": {"all_electron_a_in_HSE06_MHz": 6331, "VASP's_error_percent": {"HSE06": 7, "r²SCAN": 8, "PBEsol": 13}}, "VASP's_error_in_b_in_HSE06_percent": 9}}, "¹³C": {"I": "1/2", "γ/2π_MHz/T": 10.708, "natural_abundance_percent": 1.07, "tests_on_radicals": {"with s-like spin": {"all_electron_a_in_HSE06_MHz": 288, "VASP's_error_percent": {"HSE06": 1, "r²SCAN": 9, "PBEsol": 5}}, "with pure p spin": {"all_electron_a_in_HSE06_MHz": 83.2, "VASP's_error_percent": {"HSE06": 5, "r²SCAN": 40, "PBEsol": 19}}, "VASP's_error_in_b_in_HSE06_percent": 3}}}, "about_the_shells": "No symmetry was imposed on the runs. The approximate point group has those of the crystal's operations that keep the nearby atoms within 0.07 Å (0.2 Å in a flexible network, if its bonds match), and the main spins and their couplings within 15%, in HSE06 or on a mesh if one was run. Spins and tensors are averaged over it, since the supercell and its k-point often have less symmetry than the defect. Where they split like nuclei by more than that, the group found is too low. A shell is the nuclei of one element that lie about as far from the defect's middle and whose principal values match within about 5% of the largest, by symmetry or by chance. Its values are their mean, and its place, neighbours and axis are those of one of them. Only the defect's own atoms, those with the most spin and the most strongly coupled are given, and none that lies nearly as close to the defect's image in the next cell. The values are for one frozen structure, whose spin can be gathered on fewer atoms than ESR finds. A real centre that hops or tunnels between like distortions shows their average, and one on another of the host's sites may differ.", "approximate_point_group": "C2v", "shells": [{"nucleus": "¹⁹⁹Hg", "count": 1, "role": "the defect's own", "place_Å": "0.00 0.00 0.00", "from_the_nearest_atom_with_the_most_spin_Å": 1.96, "neighbours": "4 C at 1.91 to 1.96 Å", "spin_on_each_atom": {"HSE06": 0.285, "DD-PBE0": 0.288, "r²SCAN": 0.274, "PBEsol": 0.29}, "spin_in_its_sphere_in_HSE06": {"s": -0.018, "p": 0.269, "d": 0.152}, "isotropic_a_MHz": {"HSE06": -965, "DD-PBE0": -803, "r²SCAN": -982, "PBEsol": -270}, "axial_b_MHz": {"HSE06": -168, "DD-PBE0": -164, "r²SCAN": -160, "PBEsol": -155}, "principal_values_in_HSE06_MHz": [-1300, -799, -794], "axis_of_b_in_HSE06": "0.00 0.71 -0.71"}, {"nucleus": "¹³C", "count": 2, "role": "the one with the most spin in HSE06", "place_Å": "1.18 1.11 1.10", "neighbours": "3 C at 1.49 to 1.50 Å and 1 Hg at 1.96 Å", "spin_on_each_atom": {"HSE06": 0.426, "DD-PBE0": 0.413, "r²SCAN": 0.422, "PBEsol": 0.37}, "spin_in_its_sphere_in_HSE06": {"s": 0.018, "p": 0.286}, "isotropic_a_MHz": {"HSE06": 31.2, "DD-PBE0": 27.2, "r²SCAN": 46.0, "PBEsol": 17.3}, "core's_part_of_a_in_HSE06_MHz": -32.3, "axial_b_MHz": {"HSE06": 26.2, "DD-PBE0": 25.5, "r²SCAN": 26.9, "PBEsol": 22.7}, "principal_values_in_HSE06_MHz": [83.5, 5.85, 4.29], "axis_of_b_in_HSE06": "0.58 0.58 0.58"}, {"nucleus": "¹³C", "count": 2, "place_Å": "-1.02 1.14 -1.14", "from_the_nearest_atom_with_the_most_spin_Å": 3.14, "neighbours": "3 C at 1.47 to 1.51 Å and 1 Hg at 1.91 Å", "spin_on_each_atom": {"HSE06": 0.135, "DD-PBE0": 0.133, "r²SCAN": 0.134, "PBEsol": 0.127}, "spin_in_its_sphere_in_HSE06": {"s": 0.004, "p": 0.088}, "isotropic_a_MHz": {"HSE06": 5.81, "DD-PBE0": 4.78, "r²SCAN": 8.61, "PBEsol": 2.72}, "core's_part_of_a_in_HSE06_MHz": -10.1, "axial_b_MHz": {"HSE06": 7.98, "DD-PBE0": 7.85, "r²SCAN": 8.13, "PBEsol": 7.18}, "principal_values_in_HSE06_MHz": [21.8, -2.91, -1.43], "axis_of_b_in_HSE06": "0.73 -0.48 0.48"}, {"nucleus": "¹³C", "count": 6, "place_Å": "0.96 2.71 2.71", "from_the_nearest_atom_with_the_most_spin_Å": 2.28, "neighbours": "4 C at 1.52 to 1.55 Å", "spin_on_each_atom": {"HSE06": 0.034, "DD-PBE0": 0.034, "r²SCAN": 0.035, "PBEsol": 0.034}, "spin_in_its_sphere_in_HSE06": {"s": 0.005, "p": 0.021}, "isotropic_a_MHz": {"HSE06": 16.3, "DD-PBE0": 15.9, "r²SCAN": 17.7, "PBEsol": 14.9}, "core's_part_of_a_in_HSE06_MHz": -1.98, "axial_b_MHz": {"HSE06": 2.26, "DD-PBE0": 2.25, "r²SCAN": 2.33, "PBEsol": 2.2}, "principal_values_in_HSE06_MHz": [20.8, 14.1, 14.0], "axis_of_b_in_HSE06": "0.46 0.63 0.63"}, {"nucleus": "¹³C", "count": 4, "place_Å": "-2.65 -0.90 2.72", "from_the_nearest_atom_with_the_most_spin_Å": 4.61, "neighbours": "4 C at 1.51 to 1.55 Å", "spin_on_each_atom": {"HSE06": 0.018, "DD-PBE0": 0.018, "r²SCAN": 0.018, "PBEsol": 0.019}, "spin_in_its_sphere_in_HSE06": {"s": 0.003, "p": 0.011}, "isotropic_a_MHz": {"HSE06": 8.74, "DD-PBE0": 8.68, "r²SCAN": 9.61, "PBEsol": 8.55}, "core's_part_of_a_in_HSE06_MHz": -1.01, "axial_b_MHz": {"HSE06": 1.21, "DD-PBE0": 1.22, "r²SCAN": 1.28, "PBEsol": 1.25}, "principal_values_in_HSE06_MHz": [11.2, 7.56, 7.49], "axis_of_b_in_HSE06": "0.65 0.42 -0.63"}, {"nucleus": "¹³C", "count": 4, "place_Å": "1.89 0.02 1.83", "from_the_nearest_atom_with_the_most_spin_Å": 1.49, "neighbours": "4 C at 1.49 to 1.57 Å", "spin_on_each_atom": {"HSE06": 0.0, "DD-PBE0": 0.002, "r²SCAN": -0.002, "PBEsol": 0.008}, "spin_in_its_sphere_in_HSE06": {"s": -0.003, "p": -0.009}, "isotropic_a_MHz": {"HSE06": -9.88, "DD-PBE0": -9.01, "r²SCAN": -9.7, "PBEsol": -6.66}, "core's_part_of_a_in_HSE06_MHz": 0.7, "axial_b_MHz": {"HSE06": 0.67, "DD-PBE0": 0.69, "r²SCAN": 0.7, "PBEsol": 0.77}, "principal_values_in_HSE06_MHz": [-11.0, -10.1, -8.54], "axis_of_b_in_HSE06": "0.66 0.25 0.71"}, {"nucleus": "¹³C", "count": 2, "place_Å": "0.08 1.83 1.82", "from_the_nearest_atom_with_the_most_spin_Å": 1.5, "neighbours": "4 C at 1.50 to 1.57 Å", "spin_on_each_atom": {"HSE06": 0.007, "DD-PBE0": 0.009, "r²SCAN": 0.005, "PBEsol": 0.016}, "spin_in_its_sphere_in_HSE06": {"s": -0.002, "p": -0.006}, "isotropic_a_MHz": {"HSE06": -7.78, "DD-PBE0": -6.98, "r²SCAN": -7.25, "PBEsol": -4.9}, "core's_part_of_a_in_HSE06_MHz": 0.45, "axial_b_MHz": {"HSE06": 0.75, "DD-PBE0": 0.79, "r²SCAN": 0.78, "PBEsol": 0.9}, "principal_values_in_HSE06_MHz": [-9.24, -7.81, -6.28]}, {"nucleus": "¹³C", "count": 2, "place_Å": "-2.61 -0.88 -0.89", "from_the_nearest_atom_with_the_most_spin_Å": 3.8, "neighbours": "4 C at 1.53 to 1.58 Å", "spin_on_each_atom": {"HSE06": 0.01, "DD-PBE0": 0.01, "r²SCAN": 0.011, "PBEsol": 0.01}, "spin_in_its_sphere_in_HSE06": {"s": 0.002, "p": 0.005}, "isotropic_a_MHz": {"HSE06": 6.17, "DD-PBE0": 6.11, "r²SCAN": 6.76, "PBEsol": 5.79}, "core's_part_of_a_in_HSE06_MHz": -0.34, "axial_b_MHz": {"HSE06": 0.58, "DD-PBE0": 0.57, "r²SCAN": 0.58, "PBEsol": 0.54}, "principal_values_in_HSE06_MHz": [7.32, 5.66, 5.52], "axis_of_b_in_HSE06": "1.00 -0.01 -0.01"}], "agreement_between_methods": {"about": "Each is against HSE06. The overlap is 1 − Σ|s − s′|/Σ(|s| + |s′|) over all atoms, and is 1 where their spins are the same. The counts and the mean are over the shells above that have a principal value of 5 MHz or more in HSE06, and the mean is of the changes' sizes, in the principal value whose axis lies nearest to that of HSE06's largest.", "DD-PBE0": {"overlap_of_the_atoms'_spins": 0.99, "shells_with_the_same_sign_of_a": "8 of 8", "same_strongest_shell": true, "mean_change_in_the_largest_principal_value_percent": 5}, "r²SCAN": {"overlap_of_the_atoms'_spins": 0.98, "shells_with_the_same_sign_of_a": "8 of 8", "same_strongest_shell": true, "mean_change_in_the_largest_principal_value_percent": 8}, "PBEsol": {"overlap_of_the_atoms'_spins": 0.94, "shells_with_the_same_sign_of_a": "8 of 8", "same_strongest_shell": true, "mean_change_in_the_largest_principal_value_percent": 22}}, "host_crystal": {"space_group": "Fd-3m", "primitive_cell_Å": ["0.0000 1.7799 -1.7799", "-1.7799 -1.7799 0.0000", "0.0000 1.7799 1.7799"], "supercell_matrix": [[-3, 0, 3], [-3, 0, -3], [-3, -6, -3]], "nearest_image_Å": 10.7}, "run_times": ["a rough start in PBEsol or PBEsol+U, an HSE06 relaxation, and the couplings in HSE06 and then in the three other methods, in VASP (216 atoms): 2,589 s on 16 vCPUs (Intel Xeon).", "a rough start in PBEsol or PBEsol+U and an HSE06 relaxation of the other state, in VASP (216 atoms): 3,173 s on 16 vCPUs (AMD EPYC)."]}